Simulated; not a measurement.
{"formula": "Cd4TeSe3", "space_group": "Pmm2", "property": "shifts of the vibrations at Γ with pressure", "method": {"name": "harmonic modes at Γ, from force constants by displacements in r²SCAN+rVV10, in cells with 2% less and more volume, with the shape and atoms relaxed", "program": "The DFT code, with our own scripts for the modes and their slopes", "known_error": "In our tests on 14 insulators without moments, half of 62 measured slopes, all under 10 cm⁻¹ per GPa, were met within 0.4, and nine in ten within 1.1."}, "notes": ["A Grüneisen parameter is −d ln ν/d ln V, and a slope is that times the frequency over the bulk modulus, both at zero pressure and 0 K.", "Under 50 cm⁻¹ neither a Grüneisen parameter nor a slope counts as a value, since a small error in the forces can change them much.", "In our tests, two codes' Grüneisen parameters differed by up to 0.15 for lines above 170 cm⁻¹, and mostly by up to 0.4 for those from 90 to 150, and none under 90 was compared. For a line near 90 cm⁻¹ that pressure softens fast, they were −5.9 and −4.4.", "Polar modes are taken at their transverse frequencies.", "The values leave out spin–orbit coupling.", "The remaining notes are on the crystal's structure and ground state.", "Without spin–orbit coupling, a narrow gap in r²SCAN+rVV10 of a compound of Sb, Te, Hg or Tl can be too wide as well as too narrow.", "With spin–orbit coupling a gap in r²SCAN+rVV10 is usually too narrow, so it needn't be nearer the real one than the gap without."], "structure": {"cell": {"a": 4.391, "b": 8.786, "c": 6.187}, "sites": [["Cd", "1a", 0, 0, 0], ["Cd", "1b", 0, 0.5, 0.038], ["Cd", "2h", 0.5, 0.2616, 0.5377], ["Te", "1c", 0.5, 0, 0.2792], ["Se", "1d", 0.5, 0.5, 0.278], ["Se", "2g", 0, 0.2585, 0.7789]], "relaxed_in": "r²SCAN+rVV10", "starting_structure": "a calculated one from the Materials Project"}, "values": {"highest_mode_slope_cm-1_per_GPa": 6.0, "highest_mode_gruneisen_parameter": 1.62, "least_gruneisen_parameter_of_modes_from_50_cm-1": -1.0, "modes": [{"frequency_cm-1": 33, "symmetry": "B1", "allowed_in": "Raman and infrared", "gruneisen_parameter": null, "slope_cm-1_per_GPa": null, "kinetic_energy_and_motion": "Cd 58%, Te 32%"}, {"frequency_cm-1": 36, "symmetry": "A2", "allowed_in": "Raman", "gruneisen_parameter": null, "slope_cm-1_per_GPa": null, "kinetic_energy_and_motion": "Cd 67%, Se 33%"}, {"frequency_cm-1": 37, "symmetry": "B2", "allowed_in": "Raman and infrared", "gruneisen_parameter": null, "slope_cm-1_per_GPa": null, "kinetic_energy_and_motion": "Cd 68%, Se 19%"}, {"frequency_cm-1": 39, "symmetry": "B1", "allowed_in": "Raman and infrared", "gruneisen_parameter": null, "slope_cm-1_per_GPa": null, "kinetic_energy_and_motion": "Cd 71%, Se 29%"}, {"frequency_cm-1": 52, "symmetry": "B2", "allowed_in": "Raman and infrared", "gruneisen_parameter": -1.0, "slope_cm-1_per_GPa": -1.1, "kinetic_energy_and_motion": "Cd 73%, Se 24%"}, {"frequency_cm-1": 55, "symmetry": "A1", "allowed_in": "Raman and infrared", "gruneisen_parameter": -0.7, "slope_cm-1_per_GPa": -0.7, "kinetic_energy_and_motion": "Cd 70%, Se 15%, Te 15%"}, {"frequency_cm-1": 104, "symmetry": "B2", "allowed_in": "Raman and infrared", "gruneisen_parameter": 1.1, "slope_cm-1_per_GPa": 2.3, "kinetic_energy_and_motion": "Cd 69%, Se 19%"}, {"frequency_cm-1": 105, "symmetry": "A1", "allowed_in": "Raman and infrared", "gruneisen_parameter": 1.0, "slope_cm-1_per_GPa": 2.1, "kinetic_energy_and_motion": "Cd 74%, Se 21%"}, {"frequency_cm-1": 137, "symmetry": "A1", "allowed_in": "Raman and infrared", "gruneisen_parameter": 1.2, "slope_cm-1_per_GPa": 3.1, "kinetic_energy_and_motion": "Cd 97%"}, {"frequency_cm-1": 147, "symmetry": "A1", "allowed_in": "Raman and infrared", "gruneisen_parameter": 1.6, "slope_cm-1_per_GPa": 4.7, "kinetic_energy_and_motion": "Te 60%, Cd 37%; stretches Cd–Te"}, {"frequency_cm-1": 148, "symmetry": "B1", "allowed_in": "Raman and infrared", "gruneisen_parameter": 1.5, "slope_cm-1_per_GPa": 4.4, "kinetic_energy_and_motion": "Te 50%, Cd 49%; stretches Cd–Te"}, {"frequency_cm-1": 152, "symmetry": "B2", "allowed_in": "Raman and infrared", "gruneisen_parameter": 1.7, "slope_cm-1_per_GPa": 5.1, "kinetic_energy_and_motion": "Te 48%, Cd 48%; stretches Cd–Te"}, {"frequency_cm-1": 165, "symmetry": "A1", "allowed_in": "Raman and infrared", "gruneisen_parameter": 1.6, "slope_cm-1_per_GPa": 5.0, "kinetic_energy_and_motion": "Se 75%, Cd 24%; stretches Cd–Se"}, {"frequency_cm-1": 168, "symmetry": "B2", "allowed_in": "Raman and infrared", "gruneisen_parameter": 1.7, "slope_cm-1_per_GPa": 5.7, "kinetic_energy_and_motion": "Se 68%, Cd 29%; stretches Cd–Se"}, {"frequency_cm-1": 168, "symmetry": "B1", "allowed_in": "Raman and infrared", "gruneisen_parameter": 2.0, "slope_cm-1_per_GPa": 6.8, "kinetic_energy_and_motion": "Se 60%, Cd 38%; stretches Cd–Se"}, {"frequency_cm-1": 172, "symmetry": "A2", "allowed_in": "Raman", "gruneisen_parameter": 2.04, "slope_cm-1_per_GPa": 6.9, "kinetic_energy_and_motion": "Se 67%, Cd 33%; stretches Cd–Se"}, {"frequency_cm-1": 177, "symmetry": "A1", "allowed_in": "Raman and infrared", "gruneisen_parameter": 1.59, "slope_cm-1_per_GPa": 5.5, "kinetic_energy_and_motion": "Se 80%, Cd 20%; stretches Cd–Se"}, {"frequency_cm-1": 178, "symmetry": "B2", "allowed_in": "Raman and infrared", "gruneisen_parameter": 1.94, "slope_cm-1_per_GPa": 6.8, "kinetic_energy_and_motion": "Se 66%, Cd 30%; stretches Cd–Se"}, {"frequency_cm-1": 180, "symmetry": "B1", "allowed_in": "Raman and infrared", "gruneisen_parameter": 2.15, "slope_cm-1_per_GPa": 7.6, "kinetic_energy_and_motion": "Se 71%, Cd 29%; stretches Cd–Se"}, {"frequency_cm-1": 188, "symmetry": "B2", "allowed_in": "Raman and infrared", "gruneisen_parameter": 1.65, "slope_cm-1_per_GPa": 6.1, "kinetic_energy_and_motion": "Se 70%, Cd 28%; stretches Cd–Se"}, {"frequency_cm-1": 188, "symmetry": "A1", "allowed_in": "Raman and infrared", "gruneisen_parameter": 1.62, "slope_cm-1_per_GPa": 6.0, "kinetic_energy_and_motion": "Se 76%, Cd 23%; stretches Cd–Se"}], "bulk_modulus_GPa": 51, "percent_change_of_axes_for_1_percent_of_volume": {"a": 0.32, "b": 0.33, "c": 0.35}}, "ground_state": {"method": "r²SCAN+rVV10", "program": "dft", "energy_above_hull_meV_per_atom": 8, "magnetic_order": "none"}, "notes_on_the_results": {"notes": ["A separate calculation of its harmonic spectrum, by frozen waves, found no imaginary mode at its own wavevectors."]}, "run_times": {"this_property": ["r²SCAN+rVV10 relaxation in a fixed cell, 8 runs (8 atoms, 144 k-points): from 10 s (1 step) to 20 s (4 steps) on 16 vCPUs (AMD EPYC), summing to 1.8 min.", "r²SCAN+rVV10 finite-difference Γ-point phonons with their ground state, 4 runs (8 atoms): from 53 s (96 k-points) to 4.0 min (360 k-points) on 16 vCPUs (AMD EPYC), summing to 12 min.", "Together these used 3.7 vCPU-hours."]}}